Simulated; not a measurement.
{"title": "Selective deposition: MoO₂Cl₂ [dichlorodioxomolybdenum] on a layer of the inhibitor IMe [1,3-dimethylimidazol-2-ylidene] on bare Mo(110)", "layer": {"each_molecule_binds_by": "IMe → C₅H₇N₂* + ½ H₂", "molecules_in_the_full_cell": 4, "molecules_per_nm2": 2.6, "note": "The layer is taken as given here, whether or not it would form and last at a process's temperature."}, "notation": "A star marks what is bound to the surface, and an inhibitor's group is written as its formula in square brackets.", "series": [{"series": "Selective deposition: MoO₂Cl₂ [dichlorodioxomolybdenum] on a layer of IMe [1,3-dimethylimidazol-2-ylidene] on each surface", "what_changes": "the surface"}, {"series": "Selective deposition: each precursor on a layer of IMe [1,3-dimethylimidazol-2-ylidene] on bare Mo(110)", "what_changes": "the precursor"}, {"series": "Selective deposition: MoO₂Cl₂ [dichlorodioxomolybdenum] on a layer of each inhibitor on bare Mo(110)", "what_changes": "the inhibitor"}], "method": {"slab": "The slab was cut from the bulk crystal, with 4 atomic layers. The lowest 2 are held at the bulk's places. Its pattern was then repeated in a wider cell. Learned potentials proposed the layer's packing. For this record DFT relaxed all but the 44 held atoms of the slab's 144 (Mo₈₈C₂₀H₂₈N₈), in a periodic cell of 12.96 by 13.34 Å at 117° (1.54 nm²) that is 27.5 Å high. Those atoms and that height are the full layer's.", "dft": "Plane-wave PAW DFT, with a cutoff of 540 eV (around which the plane waves fade out), a 2×2 mesh of k-points shifted from Γ by 0.5 and 0.5 of a step, Gaussian smearing of 0.2 eV and a dipole correction. Each gas is one molecule in a box, at the same cutoff. Structures were converged on r²SCAN+rVV10's own forces, to 0.05 eV/Å, or at worst 0.1, unless a doubt says otherwise, by our optimiser, in which a learned potential only chooses the next point. Each energy is then a single point with a search for lower electronic states, magnetic ones included. The values in optB88-vdW and rev-vdW-DF2 are such single points on r²SCAN+rVV10's structures, and not those methods' own minima or saddles.", "search": "The structures were proposed by the potential PET-MAD (PET-MAD-S 1.6, learned from r²SCAN without spin), with D3(BJ) added. For binding, the whole precursor was dropped on the layer from up to 32 starts, and the lowest were briefly annealed with the layer. A reaction's own start counts as bound too, unless the potential's way in to it has a hump that would hinder it. A lower start behind such a hump is noted, or listed as a reaction if it binds by over 1.8 eV. Each search's energies count from the lowest, in DFT, of a few forms of the layer alone, among them any lower one that it had itself made. These reactions were searched, unless a note says otherwise: the sort that is fastest on the clean face and up to two others, at the roomiest places that the layer leaves, and the likeliest of a few sorts of attack on the inhibitor. For each, the precursor was lowered into the layer from up to 32 starts, held with its bonds half made, and annealed. The lowest structures were climbed to saddles, or scanned along those bonds. Where the top was low, the precursor was also drawn back out by stages, to look for a higher point on its way in. DFT then converged the best path's top and its products, but didn't follow the path between them. A saddle has a negative curvature in DFT along the reacting bonds, and may have soft unstable motions besides. Where none was reached, the top is a structure that springs held, without the springs' energy, which can lie above or below the true saddle. Where the way in has a top too, the values are for the one whose free energy at 500 K is estimated to be higher, and each rate takes whichever is higher by its own method and temperature. A second learned potential also annealed some of the best structures, and its structure is used where DFT found that clearly lower. A lower pose or path, or another reaction altogether, may exist.", "warnings": "The optimiser's points go through the program's interface for dynamics, which can warn of a trajectory's energy whenever the search jumps to an unrelated structure. A real change of electronic state at a given structure shows against its single point, and is then listed as a doubt.", "states": "All of these are r²SCAN+rVV10's, unless a key names another method. An atom's number is its place in the cell, and a bonded neighbour is any atom within about 1.3 times the sum of the covalent radii, which at a saddle can be a mere contact. Energies count from the surface before the step, with any arriving gas far away. Atoms' moments are Hirshfeld's. The dipole is the whole cell's, and is positive where its positive end is on top. The room above a site is the mean distance to the inhibitors' nearest heavy atom from points 1.5, 3 and 4.5 Å above it, each counted up to 6 Å. Positions are those of the precursor and the atoms that hold it, with the vacuum along +z.", "rates": "Rates are by transition-state theory, from each named method's energies on r²SCAN+rVV10's structures, with a value for each temperature. The spread is the range of the methods' logarithms. rev-vdW-DF2 and optB88-vdW are close kin, so their agreement shows little. Gases are ideal, with their translation, rigid rotation, symmetry number and spin. Vibrations from the clean face are r²SCAN+rVV10's harmonic ones for the same sort of state without the inhibitor, so they leave out any entropy that crowding takes. Estimated vibrations come from a rule of ours, which turns a gas's rigid motions into soft vibrations and is fitted to calculated ones, so their prefactors are only typical ones. On 919 calculated states, most of them outside that fit, it misses the free energy's thermal part by 12% on average (about 13-fold in a rate at 280 °C), and by far more with bulky ligands, so it's shifted to match a like calculated state where there is one. Every site is taken to cover 0.2 nm², to match the calculated one, to ignore its neighbours and to trap each molecule that strikes it while it's empty. Desorption follows from that by detailed balance. “At once” marks a constant over kT/h, about 10¹³ s⁻¹, where this theory fails and no spread is given. A reaction's rate is how fast an unreacted site is converted for good, if that were its only reaction. A product can fall back until its by-product leaves, or until a further step uses it up, which is assumed to take a second. Only the time that a site spends unreacted is counted, so a rate can exceed that step's. A reaction with no barrier, whose product lies below the bound molecule, is taken straight from the gas, with no wait as that molecule, so its rate is an upper limit. The rate includes the wait for a molecule, so it can't exceed the collisions, and methods that all reach that limit may still differ on the barrier. Tunnelling, other conformers and a weakly bound molecule's free gliding are left out, so the spread isn't the whole error. These are single steps on an ideal face, and not rates of growth."}, "known_errors": ["This method's transition states missed our check against measurements: r²SCAN+rVV10 put 18 of 19, mostly of small molecules on silicon and metals, lower against the gas than experiments do, and was off by 0.38 eV on average (76% of their mean size, or 3.7 decades in a rate at 250 °C), and rev-vdW-DF2 by 0.30 eV (59%). A second check judged r²SCAN+rVV10's mean errors by pass marks that we fixed beforehand. Its measurements are mostly of small molecules, and its desorptions mostly of weakly bound ones, near 200 K. The 55 free-energy barriers to desorption from metals were 22% off, mostly too high, which passes, but is no better than guessing one value for all (rev-vdW-DF2 was 30% off, mostly too low, and misses). Without Au and Ag r²SCAN+rVV10's error is 32%, which would miss. The 31 on bare oxides and graphite were 18% off, which passes (rev-vdW-DF2 was 29% off, and misses). The 20 prefactors of desorption were 1.5 decades off, mostly too high, which only just passes, but is no better than guessing one value for all. The 16 free-energy barriers to a first reaction on metals were 26% off, mostly too low, which misses (rev-vdW-DF2 was 26% off, mostly too low, and misses). The 14 free-energy barriers to a layer's decomposition on metals were 51% off, mostly too high, which misses, and is no better than guessing one value for all (rev-vdW-DF2 was 50% off, and misses). The worst was four times too high, in a perfect layer that left its fragments no free site, and 3 more layers gave no value. The 10 chances that a precursor reacts at a collision were 4.2 decades off, too high in 8, which misses, and is no better than guessing one value for all (rev-vdW-DF2 was 4.0 decades off, too high in 8, and misses). About half of those references are our estimates from the dose that saturates a face, whereas the calculation is for its best site. The 12 chances that H₂ or CH₄ reacts at a collision with a metal were 1.6 decades off, too high in 12, which passes (rev-vdW-DF2 was 1.0 decades off, too high in 10, and passes). The 43 full layers' densities were 27% off, which misses. On metals the outcome was right for 42 of 43 molecules that react on heating, and 18 of 27 that leave whole, which misses. Another 5 of its slowest cases hadn't ended. No rate was checked for a precursor of Mo, Ru or Hf, on a native oxide, or for any precursor on a layer.", "The layer is one packing in a small periodic cell, on an ideal slab, and a missing molecule repeats in every cell. A real layer has a range of gaps, and boundaries and dirt, and can spread aside to make room. A co-reactant can also change it, as by hydrolysing a silane's remaining ligands. So these numbers don't say whether a real film grows. No barrier in a layer has been checked against a measurement.", "Forty cases on layers were searched again, from another seed and with twice the effort. In r²SCAN+rVV10, 76 bound states moved by 0.06 eV on average (5% of the binding), and three were lower by 0.2 to 0.9 eV. 126 reactions' tops moved by 0.15 eV (13% of their mean distance from the gas's level): 12 were lower by 0.2 to 1.3 eV, and 14 higher by 0.2 to 1.0. So the fastest rate at 250 °C moved over a hundredfold on 17 of 75 faces. Both searches share their potentials and their rules for sites, and can miss the same path.", "Outside the rates, energies are electronic ones, extrapolated to no smearing, with no zero-point, thermal or entropy terms and no spin–orbit coupling. They hold for this slab and coverage, and the slab's size wasn't varied for this case.", "These are calculated steps on ideal slabs, and no forecast of whether or where a film grows, even where the methods agree. A rule that we built on such steps called 22 of 50 published cases of selective deposition rightly (44%), where always saying “no selectivity” gets 25."], "on_the_full_layer": {"the_layer_alone": {"room_above_the_roomiest_site_Å": 2.5, "work_function_eV": 2.35, "dipole_e_Å": 2.11}, "binding": {"doubts": ["Some of these results are doubtful; see the notes after them."], "value": {"quantity": "adsorption energy of the whole precursor, which is negative where it binds", "eV": {"r²SCAN+rVV10": -1.79, "optB88-vdW": -1.53, "rev-vdW-DF2": -1.46}, "agreement": "The slab's 3 methods with dispersion agree on the sign, and span 0.33 eV, or 18% of r²SCAN+rVV10's value."}, "held_by": "bonding of its Mo to the face's Mo, bonding of its O to the face's Mo and bonding of its Cl to the face's Mo", "shortest_distances_Å": {"its O to the face's Mo": 2.05, "its Mo to the face's Mo": 2.76}, "height_of_its_Mo_above_the_undisturbed_layer's_highest_heavy_atom_Å": -1.9, "bader_charge_of_the_bound_molecule_e": -1.65, "notes_on_the_results": {"doubts": ["The search moved inhibitors by up to 1.8 Å across the face, and the energies include that. No barrier to those moves was calculated, so the layer may block more than this shows."]}}, "reactions": [{"sort": "scission of its Mo–Cl bond", "equation": "MoO₂Cl₂ → MoO₂Cl* + Cl*", "outcome": "DFT converged a saddle.", "doubts": ["Some of these results are doubtful; see the notes after them."], "values": [{"quantity": "energy of the saddle, from the layer and the gas apart", "eV": {"r²SCAN+rVV10": -1.63, "optB88-vdW": -1.36, "rev-vdW-DF2": -1.3}, "agreement": "The slab's 3 methods with dispersion agree on the sign, and span 0.33 eV, or 20% of r²SCAN+rVV10's value."}, {"quantity": "barrier, from the bound precursor to the saddle", "eV": {"r²SCAN+rVV10": 0.16, "optB88-vdW": 0.17, "rev-vdW-DF2": 0.16}, "agreement": "The slab's 3 methods with dispersion span 0.01 eV, or 6% of r²SCAN+rVV10's value."}, {"quantity": "reaction energy with all the products on the surface, from the layer and the gas apart", "eV": {"r²SCAN+rVV10": -3.55, "optB88-vdW": -3.24, "rev-vdW-DF2": -3.13}, "agreement": "The slab's 3 methods with dispersion agree on the sign, and span 0.42 eV, or 12% of r²SCAN+rVV10's value."}], "states": [{"state": "the reaction's top", "energy_eV": -1.63, "lengths_Å": {"Mo145–Cl148": 2.52, "Cl148–Mo70": 2.96}, "height_of_its_Mo_above_the_undisturbed_layer's_highest_heavy_atom_Å": -2.0, "bonded_neighbours_Å": {"Mo70": "C95 2.21, 10 Mo at 2.68 to 3.19, Cl148 2.96", "Mo145": "O147 1.71, O146 1.97, Cl149 2.45, Cl148 2.52, Mo75 2.66, Mo71 2.87, Mo84 3.18, Mo76 3.19", "Cl148": "Mo145 2.52, Mo75 2.60, Mo80 2.81, Mo70 2.96"}, "bader_charges_e": {"Mo70": 0.32, "Mo145": 1.64, "Cl148": -0.63}, "work_function_eV": 3.19, "dipole_e_Å": 1.4}, {"state": "the products on the surface", "energy_eV": -3.55, "lengths_Å": {"Mo145–Cl148": 3.8, "Cl148–Mo70": 2.49}, "height_of_its_Mo_above_the_undisturbed_layer's_highest_heavy_atom_Å": -2.1, "bonded_neighbours_Å": {"Mo70": "C95 2.13, Cl148 2.49, 10 Mo at 2.67 to 3.25", "Mo145": "O146 1.89, O147 2.01, C89 2.18, Cl149 2.43, Mo75 2.45, Mo84 2.90, Mo71 3.04, Mo76 3.32", "Cl148": "Mo70 2.49, Mo80 2.52"}, "bader_charges_e": {"Mo70": 0.51, "Mo145": 1.47, "Cl148": -0.62}, "moments_muB": {"cell": 0.4, "Mo70": 0.0, "Mo145": 0.35, "Cl148": 0.0}, "work_function_eV": 3.09, "dipole_e_Å": 1.48}], "positions_Å": {"the reaction's top": "Mo70 3.49 5.96 12.71; Mo71 7.91 1.56 12.76; Mo75 5.69 3.77 12.63; Mo80 3.07 3.20 12.70; Mo84 8.38 4.28 12.71; Mo145 6.62 2.88 14.96; O146 8.47 2.85 14.30; O147 5.77 1.68 15.84; Cl148 4.48 4.22 14.90; Cl149 7.56 4.02 16.91"}, "notes_on_the_results": {"doubts": ["Its saddle wasn't followed down to the reactants and the products.", "The search moved inhibitors by up to 1.5 Å across the face, and the energies include that. No barrier to those moves was calculated, so the layer may block more than this shows."]}}], "not_searched": ["No further reaction was searched, since in the learned potential the precursor reacts freely with the face itself."], "rates": {"celsius": [250, 400, 550], "gas_pressure_Pa": 10, "log10_collisions_with_a_site_per_second": [4.2, 4.2, 4.1], "the_whole_molecule": {"vibrations": "estimated", "entropy_of_adsorption_J_per_mol_K_at_400_C_and_1_bar": -196, "desorption": {"log10_prefactor_per_second_at_400_C": 18.2, "arrhenius_activation_energy_eV_at_400_C": {"r²SCAN+rVV10": 1.68, "rev-vdW-DF2": 1.34, "optB88-vdW": 1.42}, "log10_rate_constant_per_second": {"r²SCAN+rVV10": [1.9, 5.6, 7.9], "rev-vdW-DF2": [5.2, 8.1, 9.9], "optB88-vdW": [4.4, 7.5, 9.5], "spread": [3.3, 2.5, 2.0]}}, "log10_share_of_sites_taken_if_it_did_not_react": {"r²SCAN+rVV10": [0.0, -1.4, -3.7], "rev-vdW-DF2": [-1.0, -4.0, -5.8], "optB88-vdW": [-0.4, -3.4, -5.3], "spread": [1.0, 2.6, 2.1]}}, "reactions": [{"equation": "MoO₂Cl₂ → MoO₂Cl* + Cl*", "vibrations": "from the clean face and estimated", "over_its_transition_state_from_the_bound_molecule": {"log10_prefactor_per_second_at_400_C": 13.2, "arrhenius_activation_energy_eV_at_400_C": {"r²SCAN+rVV10": 0.22, "rev-vdW-DF2": 0.22, "optB88-vdW": 0.23}, "log10_rate_constant_per_second": {"r²SCAN+rVV10": [11.1, 11.6, 11.9], "rev-vdW-DF2": [11.2, 11.6, 11.9], "optB88-vdW": [11.0, 11.5, 11.8], "spread": [0.2, 0.1, 0.1]}}, "log10_reverse_rate_constant_per_second": {"r²SCAN+rVV10": [-5.7, -1.5, 1.2], "rev-vdW-DF2": [-4.9, -0.9, 1.7], "optB88-vdW": [-5.4, -1.2, 1.4], "spread": [0.8, 0.6, 0.5]}, "log10_chance_that_a_colliding_molecule_reacts_before_it_leaves": {"r²SCAN+rVV10": [0.0, 0.0, 0.0], "rev-vdW-DF2": [0.0, 0.0, -0.2], "optB88-vdW": [0.0, 0.0, 0.0], "spread": [0.0, 0.0, 0.2]}, "log10_rate_per_site_per_second": {"r²SCAN+rVV10": [4.2, 4.2, 4.1], "rev-vdW-DF2": [4.2, 4.2, 3.9], "optB88-vdW": [4.2, 4.2, 4.1], "spread": [0.0, 0.0, 0.2]}}]}}, "on_the_layer_with_one_molecule_missing": {"doubts": ["Some of these results are doubtful; see the notes after them."], "the_layer_alone": {"room_above_the_roomiest_site_Å": 4.1, "work_function_eV": 2.85, "dipole_e_Å": 1.7}, "binding": {"value": {"quantity": "adsorption energy of the whole precursor, which is negative where it binds", "eV": {"r²SCAN+rVV10": -5.3, "optB88-vdW": -4.77, "rev-vdW-DF2": -4.76}, "agreement": "The slab's 3 methods with dispersion agree on the sign, and span 0.54 eV, or 10% of r²SCAN+rVV10's value."}, "held_by": "bonding of its Mo to the face's Mo, bonding of its O to the face's Mo and bonding of its Cl to the face's Mo", "shortest_distances_Å": {"its Mo to the face's Mo": 2.52}, "height_of_its_Mo_above_the_undisturbed_layer's_highest_heavy_atom_Å": -1.4, "bader_charge_of_the_bound_molecule_e": -2.38, "notes": ["optB88-vdW's values are less sure, since the program warned of the bound precursor and the layer alone (density in vacuum).", "rev-vdW-DF2's values are less sure, since the program warned of the bound precursor and the layer alone (density in vacuum)."]}, "reactions": [{"sort": "scission of its Mo–Cl bond", "equation": "MoO₂Cl₂ → MoO₂Cl* + Cl*"}, {"sort": "the reaction of a pose as DFT relaxed it", "equation": "MoO₂Cl₂ → its products* (Mo–Cl parted)", "outcome": "A pose that the learned potential had reached from the gas, with springs keeping the precursor whole, reacted as DFT relaxed it. No barrier before that pose was searched for.", "doubts": ["Some of these results are doubtful; see the notes after them."], "values": [{"quantity": "reaction energy with all the products on the surface, from the layer and the gas apart", "eV": {"r²SCAN+rVV10": -5.35, "optB88-vdW": -4.83, "rev-vdW-DF2": -4.8}, "agreement": "The slab's 3 methods with dispersion agree on the sign, and span 0.55 eV, or 10% of r²SCAN+rVV10's value."}], "notes": ["optB88-vdW's values are less sure, since the program warned of the products on the surface and the layer alone (density in vacuum).", "rev-vdW-DF2's values are less sure, since the program warned of the products on the surface and the layer alone (density in vacuum)."], "states": [{"state": "the products on the surface", "energy_eV": -5.35, "height_of_its_Mo_above_the_undisturbed_layer's_highest_heavy_atom_Å": -1.2, "bonded_neighbours_Å": {"Mo131": "O133 1.85, O132 2.06, C109 2.08, Cl134 2.37, Mo76 2.55, Mo72 2.87, Mo71 3.03, Mo77 3.12"}, "bader_charges_e": {"Mo131": 1.46}, "work_function_eV": 3.52, "dipole_e_Å": 1.12}], "positions_Å": {"the products on the surface": "Mo68 10.28 -0.50 12.60; Mo71 8.02 1.64 12.71; Mo72 7.63 -1.18 12.76; Mo75 5.73 3.80 12.68; Mo76 5.34 1.08 12.57; Mo88 10.72 2.20 12.68; Mo131 6.29 0.32 14.81; O132 6.41 2.21 13.98; O133 7.54 -1.04 14.75; Cl134 5.92 1.30 16.93; Cl135 9.69 1.02 14.64"}, "notes_on_the_results": {"doubts": ["The program warned of the electronic state or energy of the products on the surface (density in vacuum)."]}}], "not_searched": ["No further reaction was searched, since in the learned potential the precursor reacts freely with the face itself."], "note_on_the_rates": "The bound precursor hardly leaves at these temperatures, so its metal is taken up however slowly it then reacts.", "rates": {"celsius": [250, 400, 550], "gas_pressure_Pa": 10, "log10_collisions_with_a_site_per_second": [4.2, 4.2, 4.1], "the_whole_molecule": {"vibrations": "estimated", "entropy_of_adsorption_J_per_mol_K_at_400_C_and_1_bar": -196, "desorption": {"log10_prefactor_per_second_at_400_C": 18.2, "arrhenius_activation_energy_eV_at_400_C": {"r²SCAN+rVV10": 5.19, "rev-vdW-DF2": 4.65, "optB88-vdW": 4.65}, "log10_rate_constant_per_second": {"r²SCAN+rVV10": [-31.9, -20.7, -13.6], "rev-vdW-DF2": [-26.7, -16.6, -10.3], "optB88-vdW": [-26.7, -16.7, -10.3], "spread": [5.2, 4.1, 3.3]}}, "log10_share_of_sites_taken_if_it_did_not_react": {"r²SCAN+rVV10": [0.0, 0.0, 0.0], "rev-vdW-DF2": [0.0, 0.0, 0.0], "optB88-vdW": [0.0, 0.0, 0.0], "spread": [0.0, 0.0, 0.0]}}, "reactions": [{"equation": "MoO₂Cl₂ → MoO₂Cl* + Cl*"}, {"equation": "MoO₂Cl₂ → its products* (Mo–Cl parted)", "note": "No barrier was found on the path to its product, so its rate is an upper limit.", "vibrations": "estimated", "log10_chance_that_a_colliding_molecule_reacts_before_it_leaves": {"r²SCAN+rVV10": [0.0, 0.0, 0.0], "rev-vdW-DF2": [0.0, 0.0, 0.0], "optB88-vdW": [0.0, 0.0, 0.0], "spread": [0.0, 0.0, 0.0]}, "log10_rate_per_site_per_second_if_it_were_the_only_reaction": {"r²SCAN+rVV10": [4.2, 4.2, 4.1], "rev-vdW-DF2": [4.2, 4.2, 4.1], "optB88-vdW": [4.2, 4.2, 4.1], "spread": [0.0, 0.0, 0.0]}}]}, "notes_on_the_results": {"doubts": ["The program warned of the electronic state or energy of the layer alone (density in vacuum)."]}}, "run_times": ["annealing of the layer with the learned potential PET-MAD and D3(BJ), 2 runs (130 to 144 atoms): 218 to 423 s each on 16 vCPUs (AMD EPYC).", "search for the precursor's poses on the layer with the learned potential PET-MAD and D3(BJ), 2 runs (135 to 149 atoms): 543 to 683 s each on 16 vCPUs (AMD EPYC).", "search for the precursor's reaction in the layer with the learned potential PET-MAD and D3(BJ), 2 runs (135 to 149 atoms): 1,450 to 1,796 s each on 16 vCPUs (AMD EPYC, Intel Xeon).", "r²SCAN+rVV10 relaxation of a molecule in the DFT code, with the learned potential PET-MAD choosing the steps (5 atoms): 22 s on 8 vCPUs (AMD EPYC).", "r²SCAN+rVV10 single point of a molecule in the DFT code, with a search for lower electronic states (5 atoms): 33 s on 8 vCPUs (AMD EPYC).", "r²SCAN+rVV10 relaxation, with the learned potential PET-MAD choosing the steps, 10 runs (130 to 149 atoms): 92 to 1,155 s each on 16 vCPUs (AMD EPYC, Intel Xeon).", "anneals by molecular dynamics, and relaxations with a learned potential, and not DFT, 5 runs (135 to 149 atoms): 141 to 178 s each on one shared H100.", "r²SCAN+rVV10 single point, with a search for lower electronic states, 9 runs (130 to 149 atoms): 1,152 to 4,847 s each on 16 vCPUs (AMD EPYC, Intel Xeon).", "r²SCAN+rVV10 search for a saddle in the DFT code, with the learned potential PET-MAD choosing the steps, 3 runs (135 to 149 atoms): 2,329 to 2,728 s each on 16 vCPUs (AMD EPYC, Intel Xeon).", "rev-vdW-DF2 single point, with a search for lower electronic states, 7 runs (130 to 149 atoms): 500 to 1,888 s each on 16 vCPUs (AMD EPYC, Intel Xeon).", "optB88-vdW single point, with a search for lower electronic states, 7 runs (130 to 149 atoms): 572 to 2,375 s each on 16 vCPUs (AMD EPYC, Intel Xeon).", "rev-vdW-DF2 single point of a molecule in the DFT code, with a search for lower electronic states (5 atoms): 16 s on 8 vCPUs (AMD EPYC).", "optB88-vdW single point of a molecule in the DFT code, with a search for lower electronic states (5 atoms): 15 s on 8 vCPUs (AMD EPYC).", "rev-vdW-DF2 single point, with a search for lower electronic states, 2 runs (135 to 149 atoms): 215 to 338 s each on 32 vCPUs (AMD EPYC, Intel Xeon).", "optB88-vdW single point, with a search for lower electronic states, 2 runs (135 to 149 atoms): 218 to 867 s each on 32 vCPUs (Intel Xeon)."]}